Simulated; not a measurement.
{"material": "amorphous Zn₆₇Sn₃₃ oxide", "nominal_atomic_percent": {"O": 57.08, "Sn": 14.16, "Zn": 28.76}, "how_its_cells_were_made": "The learned potential PET-MAD-S 1.6 cooled 6 melts of about 99 atoms (starting temperature 3200 to 3600 K) at 70 to 240 K/ps, with its pressure corrected to DFT's, to 45% of their starting temperature, and then to 300 K in a few ps. VASP, in r²SCAN+rVV10 without spin, then relaxed each glass's atoms and volume at 0 K. Springs kept the hot anions from pairing. So fast a quench leaves more disorder than a real glass has, and the composition may really crystallise or unmix.", "cell": "Number 4 of 6. One cell's values scatter about the glass's.", "atoms_in_the_cell": {"O": 56, "Sn": 14, "Zn": 28}, "structure": {"method": "A learned potential's quench, last relaxed in r²SCAN+rVV10 by our DFT code.", "cubic_cell_side_angstrom": 10.608, "positions_angstrom": {"O": [[9.6, 4.23, 0.35], [3.03, 1.12, 3.05], [9.54, 3.46, 5.65], [6.3, 7.96, 9.11], [5.67, 4.24, 2.8], [3.82, 2.55, 7.81], [9.9, 5.0, 7.7], [3.67, 3.73, 4.54], [1.92, 3.17, 1.04], [3.71, 8.75, 2.87], [4.8, 2.45, 10.55], [0.39, 1.58, 3.53], [8.1, 0.77, 5.53], [2.27, 0.88, 10.52], [4.99, 6.57, 0.63], [8.93, 6.82, 9.61], [1.24, 7.22, 3.79], [8.49, 9.19, 7.33], [6.64, 5.0, 8.25], [10.41, 7.64, 1.53], [0.23, 4.8, 2.87], [2.86, 8.07, 5.69], [7.4, 2.17, 0.8], [8.75, 10.27, 2.86], [4.62, 10.45, 5.47], [5.83, 1.03, 3.09], [3.63, 7.13, 8.47], [7.84, 0.12, 9.6], [7.11, 4.84, 0.17], [4.57, 5.04, 6.68], [1.11, 5.93, 9.88], [1.0, 9.9, 2.12], [10.14, 0.88, 7.83], [2.35, 8.38, 0.15], [8.36, 2.86, 3.24], [5.82, 7.73, 6.29], [6.13, 1.35, 8.08], [8.2, 5.94, 2.54], [10.16, 9.39, 9.87], [4.41, 6.39, 4.13], [1.49, 2.34, 6.13], [2.45, 6.08, 1.64], [3.58, 4.62, 9.7], [8.66, 2.92, 8.64], [3.15, 10.26, 8.25], [1.72, 5.22, 6.29], [7.29, 5.62, 5.23], [6.06, 3.0, 5.62], [7.87, 8.68, 0.69], [10.27, 1.04, 0.7], [0.56, 10.08, 5.41], [0.81, 8.0, 7.67], [5.12, 10.14, 0.42], [9.48, 7.18, 5.17], [6.43, 8.83, 4.02], [1.08, 2.89, 8.96]], "Sn": [[8.16, 8.71, 9.21], [1.92, 8.07, 2.11], [1.43, 1.3, 1.8], [2.96, 3.69, 6.4], [10.45, 2.85, 7.38], [7.56, 4.15, 1.96], [5.53, 4.82, 4.86], [8.5, 4.88, 9.22], [9.73, 9.62, 1.28], [4.59, 8.47, 4.79], [2.93, 2.74, 9.76], [5.41, 6.62, 7.84], [0.86, 4.88, 0.99], [6.18, 1.08, 10.14]], "Zn": [[5.85, 8.25, 0.43], [3.16, 6.52, 10.26], [1.82, 0.89, 4.8], [6.46, 0.06, 4.77], [7.53, 7.64, 5.1], [4.38, 5.9, 2.27], [7.83, 2.66, 5.16], [8.53, 6.84, 0.95], [2.54, 6.24, 4.86], [7.64, 1.14, 2.44], [10.38, 9.65, 7.19], [9.96, 6.49, 3.37], [4.54, 2.42, 3.43], [0.57, 0.63, 9.47], [5.31, 4.62, 10.36], [9.68, 0.21, 4.44], [0.99, 6.01, 7.89], [4.44, 0.61, 7.22], [10.31, 3.31, 3.84], [9.07, 5.42, 5.96], [9.13, 2.27, 10.43], [3.37, 9.86, 10.08], [8.0, 0.59, 7.55], [4.49, 10.44, 2.35], [2.75, 8.57, 7.53], [5.84, 3.27, 7.57], [0.61, 7.8, 9.8], [0.69, 8.14, 5.4]]}}, "density": {"method": "The volume that VASP's r²SCAN+rVV10 gave after the learned potential's quench.", "known_error": "It was 4% from the measured density (root mean square) in 45 oxide glasses and dense films.", "g_per_cm3": 6.1}, "thermal_conductivity": {"method": "Calculated by the harmonic theory of Allen and Feldman, in r²SCAN+rVV10 without spin, by our plane-wave PAW DFT code. That relaxed the cell's atoms again at its volume, to 0.003 eV/Å, and found its force constants by perturbation theory, at 500 eV and Γ. They were interpolated to 4×4×4 wavevectors, with the long-ranged forces of the Born charges. A mode's diffusivity sums its couplings to the others by the heat flux, and we gave that sum's delta function a Gaussian's standard deviation of 1 meV, which is four spacings of the lower half of the modes. The modes have Bose–Einstein statistics, and the structure is frozen at every temperature. Anharmonicity, the long free paths of sound waves, any electrons' heat and a film's interfaces are left out.", "known_error": "It usually reads low, and it failed its check on films. For about 55 bulk oxide glasses at room temperature, it gave a median 0.8 of the measured value, and 0.65 to 1.1 for eight in ten. About a quarter of those were measured as diffusivities, which we multiplied by our own heat capacities. For 19 oxide and nitride films the median was 0.8 too, but that range was 0.5 to 1.6, and it predicted the changes between one laboratory's films no better than assuming none. In–Zn and In–Ga–Zn oxides read 0.45 to 0.75, and no oxide of Hf or Zr could be checked. Other temperatures are nearly unchecked, and the cold values can be much lower still, as Si₃N₄'s was at 100 K.", "at_300_k_w_per_m_k": 0.802, "along_x_y_and_z_at_300_k_w_per_m_k": [0.807, 0.818, 0.78], "by_temperature_w_per_m_k": {"100 K": 0.463, "150 K": 0.602, "200 K": 0.695, "250 K": 0.758, "300 K": 0.802, "400 K": 0.854, "500 K": 0.882, "600 K": 0.899}}, "dielectric_response": {"method": "Perturbation theory in r²SCAN+rVV10 by our DFT code, on a shifted 2×2×2 mesh, with the ions' part from the harmonic modes at Γ. One soft mode can dominate that part in a cell.", "known_error": "These weren't themselves checked against measurements. In 356 oxide cells both constants were a median 2% above those of a method in VASP, whose static constant erred by about 25% against measured oxides. That one was 1.6 to 1.8 times too high for five of nine films with much La or Zr, and only 0.4 to 0.6 of the four highest measured constants, those of Nb₂O₅, SrTa₂O₆, LaLuO₃ and a bismuth borate.", "electronic_dielectric_constant": 4.32, "static_dielectric_constant": 14.1, "mean_born_charges_e": {"O": -2.07, "Sn": 3.96, "Zn": 2.16}}, "notes_on_the_results": {"remarks": ["1 of the 6 melts showed Bragg peaks at first, and ended amorphous only when cooled again, faster."]}, "run_times": ["r²SCAN+rVV10 relaxation, perturbation theory with a field and Allen–Feldman sums in our DFT code (98 atoms): 619 s on 16 vCPUs (AMD EPYC)."]}